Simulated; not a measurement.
{"formula": "TlPd3O4", "space_group": "Fm-3m", "property": "band gap", "method": {"name": "HSE06, without phonons or spin–orbit coupling, but for the values that name the coupling", "program": "dft", "known_error": "We have no test on such crystals, and in our tests on nine compounds of Pd, Pt or Ir without moments, none an oxide, fluoride or chloride, HSE06 missed the measured gap by 0.3 eV on average, either way."}, "notes": ["If this gap lies between the filled and the empty d levels of Pd, excitations within that shell can absorb light far below it.", "HSE06's band edges were sought on its k-mesh, at points where the ground state's bands lie at or near their edges, and where its own levels pointed to a narrower gap. So a place that symmetry doesn't fix is usually taken from those bands, and is only rough.", "The change that spin–orbit coupling makes to the gap is from HSE06 made self-consistent with it.", "Coordinates of k are in the reciprocal axes of the conventional cell."], "structure": {"cell": {"a": 9.621}, "sites": [["Tl", "4a", 0, 0, 0], ["Tl", "4b", 0.5, 0.5, 0.5], ["Pd", "24d", 0, 0.25, 0.25], ["O", "32f", 0.1418, 0.1418, 0.1418]], "relaxed_in": "r²SCAN", "starting_structure": "a calculated one from the Materials Project"}, "values": {"band_gap_eV": 2.64, "gap_type": "indirect", "valence_top_at": "Γ", "conduction_bottom_at": "near k = (0.39, 0.02, 0.02)", "least_direct_gap_eV": 2.74, "least_direct_gap_at": "near k = (0.39, 0.02, 0.02)", "band_gap_with_spin_orbit_eV": 1.97, "gap_type_with_spin_orbit": "direct, or nearly so", "least_direct_gap_with_spin_orbit_eV": 1.97}, "ground_state": {"method": "r²SCAN", "program": "dft", "energy_above_hull_meV_per_atom": 0, "band_gap_eV": 1.41, "band_gap_with_spin_orbit_eV": 1.2, "magnetic_order": "none"}, "notes_on_the_results": {"notes": ["At their nearest, the two edges' k-points lie 0.26 Å⁻¹ apart."]}, "run_times": {"this_property": ["HSE06 single point with band energies, 2 runs (16 atoms, bands at 1 k-point): 14 s (16 k-points) and 27 s (4×4×4 k-mesh) on 16 vCPUs (AMD EPYC).", "HSE06+SOC single point with band energies (16 atoms, 16 k-points, bands at 1 k-point): 94 s on 16 vCPUs (AMD EPYC).", "Together these used 36 vCPU-minutes."]}}